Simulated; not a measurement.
{"material": "amorphous SiO₂/largely crystalline HfO₂ with an oxide layer of 50% Tc and 50% Y, at 3.6×10¹⁴ cations/cm²", "family": "thinner and thicker dipole layers between amorphous silica and largely crystalline hafnia", "design": {"dopant": "Tc", "codopant": "Y", "share": 50, "cations": 4}, "added_cations_1e14_per_cm2": {"Tc": 1.81, "Y": 1.81}, "method": "Learned potentials made this structure. NEP89 quenched the two films, and PET-MAD relaxed them, and then, with every mass set to 25 u, melted the middle of the stack at 5000 K, held it at 3200 K for 4.5 ps, cooled it to 1400 K in 9 ps and then to 100 K, and relaxed it. r²SCAN at 500 eV (PAW, Γ point, dipole correction) then relaxed it for up to 12 steps, towards 0.12 eV/Å. Atoms tagged 0 stayed where the potentials put them, and those tagged 2 moved as one body. The undoped stacks' and crystalline oxides' values were calculated beforehand in the DFT code, with the same PAW files. A threshold shift is the vacuum step of a blank, which is the same stack with a layer of HfO₂, less this stack's. In trials with Tc alone, at eight cations a cell, no chain of bonds joined the silica to the hafnia in 8 of 11 cells. The shift of such a cell is that of two separate faces with the oxide between them, and not of a bonded gate stack. The blank's layer has as many cations as this one. What HSE06 adds to the blank is taken from a blank with eight. No cell was tested for whether bonds still join the silica to the hafnia.", "check_against_measurements": "At this dose the method failed its check. With La, Al and Y, mean shifts from the blank were 0.165 V off, where predicting no shift gives 0.166, though the three came out in the measured order. From the stack with no layer, which wasn't the check's zero, they were 0.05 V off. The measured values were interpolated or scaled from other doses, and the other elements and quantities are unchecked at this one. No measured shift was compared for Tc. Measured with Y alone, in other stacks: −0.14 V for 0.1 nm of its oxide, and −0.22 V for 0.7 nm (Zheng et al., IEEE Transactions on Electron Devices, 2022).", "limits": "There is no silicon channel, gate metal or fixed charge, and the layer was put at the interface by hand. The potentials have no explicit long-range electrostatics. PET-MAD's energies favour large dipoles more than r²SCAN's do, so it probably exaggerates differences between layers. The slab's free faces can set its gap. The melt's height is fixed by an assumed volume for each oxide, which the added thickness mostly repeats.", "note": "This is one small glass. Its step scatters from glass to glass by 0.6 to 1.2 V, depending on the layer, so only the mean of many is a prediction. A state's shares are as the DFT code divides it among the atoms, and another division would give other shares.", "zero_of_the_shifts": "The blank only adds HfO₂ to HfO₂, which should shift nothing, yet its vacuum step lies 0.21 ± 0.05 V from that of the stack with no layer, for an unknown cause. So the zero of these shifts is unsure by about that much, and those from the blank were mostly more negative than the measured ones.", "threshold_shift_of_all_cells_V": {"mean": -0.266, "standard_error": 0.083, "cells": 114, "mean_from_the_stack_with_no_layer": -0.044}, "r2SCAN": {"vacuum_step_hafnia_less_silica_eV": 0.004, "slab_gap_eV": 1.682, "highest_filled_state_shares": {"O": 0.95, "Si": 0.0, "Hf": 0.05, "Y": 0.0, "Tc": 0.0}, "lowest_empty_state_shares": {"O": 0.49, "Si": 0.0, "Hf": 0.02, "Y": 0.0, "Tc": 0.48}, "threshold_shift_V": -1.255, "largest_force_left_eV_per_angstrom": 0.094, "dopants": {"Tc": {"effective_coordination_number": 3.94, "oxygen_bond_angstrom": 1.716, "share_of_its_oxygens_on_Si": 0.0, "share_of_its_oxygens_on_Hf": 0.62}, "Y": {"effective_coordination_number": 5.08, "oxygen_bond_angstrom": 2.247, "share_of_its_oxygens_on_Si": 0.09, "share_of_its_oxygens_on_Hf": 0.91}}, "Si_O_Si_bridges": 46, "oxygens_on_one_Si": 4, "O_O_bonds": 0}, "structure_from_the_learned_potentials": {"cell_angstrom": [10.5, 10.5, 29.0], "elements": "O O Si O O O O O O Si Si Si Si O O Si O Si O O O Si Si O O Si O O Si O O O O Si O Si Si O O Si O O O O O O O O Si O O O Si O O O O Si Si Si Si O Si Si O O O O O Si O O Hf O O Hf O Hf Hf O O O Hf Hf O O Hf O Hf O Hf O O O Hf O Hf O O O O O Hf O O O O O O O O O O O O O O O O Hf O O Hf Hf O O O Hf O O Hf Hf O O O Hf O O Hf Hf O Hf Hf Hf O Y O Tc O O O O O Tc O O O Y", "tags": "11001001010010001110111011101010100111100110100101100101011000010011101021212121212121112222221211111221222211121111211111121122221122221221212211111111111111", "positions_angstrom": [[0.611, 2.713, 13.11], [4.252, 8.557, 9.958], [0.344, 5.976, 6.317], [9.718, 9.804, 5.506], [4.405, 3.338, 10.74], [4.152, 6.838, 8.004], [7.251, 0.693, 5.39], [8.704, 4.552, 11.074], [0.529, 8.757, 7.624], [6.768, 9.944, 11.504], [0.458, 9.596, 8.996], [3.5, 6.407, 6.577], [3.701, 6.054, 13.231], [6.832, 5.11, 6.867], [0.654, 3.058, 8.049], [5.507, 4.121, 6.736], [6.814, 10.284, 9.911], [9.246, 8.488, 11.243], [7.921, 5.991, 9.041], [6.113, 8.684, 8.01], [1.495, 2.322, 10.555], [5.653, 3.797, 9.825], [7.737, 5.774, 10.597], [4.323, 5.068, 6.12], [0.18, 8.355, 12.032], [1.482, 9.309, 11.682], [3.366, 4.427, 12.999], [5.189, 3.599, 8.244], [0.453, 2.089, 9.341], [5.562, 2.706, 5.864], [4.915, 6.074, 14.287], [8.28, 10.356, 7.593], [6.278, 0.699, 12.387], [6.818, 10.139, 8.276], [4.544, 0.043, 5.474], [1.557, 1.831, 12.122], [4.146, 3.163, 12.328], [5.721, 8.801, 11.958], [9.599, 9.074, 9.766], [5.759, 1.071, 6.027], [3.595, 9.379, 7.624], [4.149, 6.702, 11.828], [6.945, 2.808, 10.088], [9.48, 6.137, 7.247], [3.123, 1.933, 12.553], [8.721, 3.647, 7.597], [3.735, 7.748, 5.615], [1.63, 9.284, 10.063], [0.486, 8.895, 5.99], [9.491, 2.196, 10.068], [8.318, 7.139, 11.239], [1.92, 6.02, 6.795], [4.563, 8.34, 8.428], [8.199, 2.453, 12.438], [1.916, 9.595, 5.545], [6.183, 5.204, 10.569], [0.292, 7.362, 5.421], [4.264, 8.274, 11.52], [6.78, 1.956, 13.226], [8.717, 0.44, 6.122], [3.476, 9.358, 5.996], [0.119, 4.393, 5.838], [10.071, 3.192, 6.832], [8.355, 2.988, 10.863], [9.642, 1.796, 6.12], [0.574, 0.648, 8.62], [2.966, 8.966, 12.224], [1.074, 0.289, 12.21], [5.568, 3.015, 13.111], [8.234, 5.179, 7.734], [8.28, 9.576, 11.964], [5.866, 0.78, 7.623], [6.646, 5.697, 22.083], [8.94, 5.844, 18.188], [4.897, 6.81, 21.792], [6.992, 6.672, 18.395], [6.644, 4.324, 23.556], [10.0, 0.91, 17.412], [1.398, 3.033, 23.184], [2.879, 0.465, 20.006], [3.148, 4.324, 23.554], [6.086, 2.681, 18.75], [8.397, 8.283, 23.179], [10.02, 4.29, 17.444], [1.399, 9.538, 21.597], [3.285, 7.331, 16.668], [8.029, 9.459, 19.399], [7.468, 1.789, 14.674], [3.145, 5.697, 22.081], [3.146, 9.574, 23.555], [10.147, 0.45, 22.079], [10.146, 4.326, 23.556], [3.147, 1.883, 23.61], [6.647, 7.133, 23.608], [1.342, 9.525, 19.407], [1.398, 4.288, 21.6], [2.384, 5.847, 18.142], [9.935, 8.554, 19.58], [6.738, 8.055, 19.728], [5.12, 5.627, 17.93], [9.507, 7.464, 15.493], [8.395, 4.288, 21.601], [8.397, 3.033, 23.183], [3.649, 2.77, 19.258], [10.147, 1.885, 23.608], [3.146, 7.133, 23.606], [4.897, 1.562, 21.793], [10.147, 7.136, 23.607], [0.663, 2.509, 17.698], [4.016, 9.59, 15.301], [8.625, 2.831, 17.185], [8.395, 9.538, 21.595], [6.971, 6.111, 16.177], [0.063, 0.677, 19.663], [7.111, 8.392, 14.434], [0.71, 5.964, 16.732], [8.396, 6.813, 21.792], [1.553, 7.548, 18.739], [6.661, 5.404, 19.958], [5.025, 4.294, 19.526], [5.771, 3.332, 16.006], [8.236, 8.241, 17.684], [6.792, 1.939, 17.014], [6.646, 0.447, 22.083], [5.717, 8.288, 17.177], [3.038, 4.681, 16.383], [10.146, 9.576, 23.549], [1.398, 8.283, 23.18], [4.896, 9.535, 21.598], [1.398, 1.565, 21.792], [10.144, 7.631, 17.681], [9.512, 2.423, 14.366], [4.898, 4.286, 21.598], [6.647, 1.883, 23.609], [6.647, 9.574, 23.554], [4.897, 8.281, 23.182], [3.331, 5.474, 19.887], [8.396, 1.564, 21.792], [3.146, 0.448, 22.084], [4.987, 5.055, 16.002], [1.396, 6.813, 21.791], [4.785, 0.996, 19.198], [10.146, 5.698, 22.084], [4.898, 3.032, 23.181], [5.281, 0.578, 17.351], [1.496, 4.974, 14.867], [8.121, 0.395, 17.836], [7.919, 7.021, 14.944], [0.466, 9.616, 17.463], [2.299, 6.569, 13.793], [0.932, 4.656, 18.908], [10.123, 0.993, 15.415], [10.042, 4.059, 15.322], [4.139, 8.844, 16.798], [6.526, 0.323, 20.002], [8.112, 5.959, 13.648], [3.251, 9.57, 18.135], [1.545, 2.649, 19.717]]}, "structure_after_r2SCAN": {"cell_angstrom": [10.5, 10.5, 29.0], "elements": "O O Si O O O O O O Si Si Si Si O O Si O Si O O O Si Si O O Si O O Si O O O O Si O Si Si O O Si O O O O O O O O Si O O O Si O O O O Si Si Si Si O Si Si O O O O O Si O O Hf O O Hf O Hf Hf O O O Hf Hf O O Hf O Hf O Hf O O O Hf O Hf O O O O O Hf O O O O O O O O O O O O O O O O Hf O O Hf Hf O O O Hf O O Hf Hf O O O Hf O O Hf Hf O Hf Hf Hf O Y O Tc O O O O O Tc O O O Y", "tags": "11001001010010001110111011101010100111100110100101100101011000010011101021212121212121112222221211111221222211121111211111121122221122221221212211111111111111", "positions_angstrom": [[0.604, 2.606, 13.137], [4.258, 8.498, 9.966], [0.344, 5.976, 6.317], [9.718, 9.804, 5.506], [4.421, 3.266, 10.717], [4.152, 6.838, 8.004], [7.251, 0.693, 5.39], [8.732, 4.513, 11.024], [0.529, 8.757, 7.624], [6.763, 9.896, 11.485], [0.458, 9.596, 8.996], [3.5, 6.407, 6.577], [3.682, 5.945, 13.257], [6.832, 5.11, 6.867], [0.654, 3.058, 8.049], [5.507, 4.121, 6.736], [6.827, 10.26, 9.9], [9.252, 8.469, 11.239], [7.914, 5.978, 9.046], [6.113, 8.684, 8.01], [1.485, 2.321, 10.563], [5.663, 3.767, 9.823], [7.748, 5.741, 10.609], [4.323, 5.068, 6.12], [0.186, 8.308, 12.009], [1.49, 9.255, 11.659], [3.32, 4.342, 12.919], [5.189, 3.599, 8.244], [0.456, 2.086, 9.343], [5.562, 2.706, 5.864], [4.884, 5.837, 14.318], [8.28, 10.356, 7.593], [6.222, 0.67, 12.3], [6.818, 10.139, 8.276], [4.544, 0.043, 5.474], [1.552, 1.776, 12.117], [4.136, 3.085, 12.298], [5.742, 8.736, 11.946], [9.599, 9.074, 9.766], [5.759, 1.071, 6.027], [3.595, 9.379, 7.624], [4.166, 6.651, 11.888], [6.958, 2.783, 10.046], [9.48, 6.137, 7.247], [3.128, 1.843, 12.523], [8.721, 3.647, 7.597], [3.735, 7.748, 5.615], [1.638, 9.244, 10.037], [0.486, 8.895, 5.99], [9.49, 2.157, 10.052], [8.338, 7.109, 11.242], [1.92, 6.02, 6.795], [4.563, 8.34, 8.428], [8.175, 2.398, 12.4], [1.916, 9.595, 5.545], [6.195, 5.163, 10.579], [0.292, 7.362, 5.421], [4.273, 8.211, 11.536], [6.759, 1.886, 13.174], [8.717, 0.44, 6.122], [3.476, 9.358, 5.996], [0.119, 4.393, 5.838], [10.071, 3.192, 6.832], [8.356, 2.953, 10.845], [9.642, 1.796, 6.12], [0.574, 0.648, 8.62], [2.966, 8.914, 12.21], [1.061, 0.237, 12.154], [5.553, 2.962, 13.103], [8.234, 5.179, 7.734], [8.276, 9.552, 11.963], [5.866, 0.78, 7.623], [6.628, 5.224, 22.035], [8.878, 5.43, 18.138], [4.88, 6.337, 21.744], [6.944, 6.26, 18.352], [6.627, 3.851, 23.508], [9.977, 0.508, 17.339], [1.381, 2.56, 23.136], [2.892, -0.014, 19.944], [3.13, 3.851, 23.506], [6.093, 2.259, 18.74], [8.38, 7.81, 23.131], [9.993, 3.91, 17.406], [1.382, 9.065, 21.549], [3.237, 6.936, 16.584], [8.008, 9.038, 19.35], [7.448, 1.581, 14.59], [3.128, 5.224, 22.033], [3.129, 9.101, 23.507], [10.13, -0.023, 22.031], [10.129, 3.853, 23.508], [3.13, 1.41, 23.562], [6.63, 6.66, 23.56], [1.326, 9.108, 19.355], [1.381, 3.815, 21.552], [2.352, 5.453, 18.115], [9.912, 8.115, 19.522], [6.76, 7.61, 19.715], [5.056, 5.207, 17.872], [9.416, 6.92, 15.346], [8.378, 3.815, 21.553], [8.38, 2.56, 23.135], [3.627, 2.341, 19.216], [10.13, 1.412, 23.56], [3.129, 6.66, 23.558], [4.88, 1.089, 21.745], [10.13, 6.663, 23.559], [0.607, 2.118, 17.687], [4.107, 9.153, 15.186], [8.616, 2.43, 17.016], [8.378, 9.065, 21.547], [6.923, 5.7, 16.117], [0.048, 0.237, 19.59], [7.056, 8.056, 14.457], [0.679, 5.619, 16.729], [8.379, 6.34, 21.744], [1.559, 7.158, 18.706], [6.626, 4.966, 19.894], [4.991, 3.874, 19.486], [5.67, 2.926, 16.011], [8.196, 7.84, 17.615], [6.757, 1.55, 16.995], [6.629, -0.026, 22.035], [5.625, 7.877, 17.244], [2.955, 4.329, 16.279], [10.129, 9.103, 23.501], [1.381, 7.81, 23.132], [4.879, 9.062, 21.55], [1.381, 1.092, 21.744], [10.098, 7.247, 17.645], [9.486, 2.155, 14.395], [4.88, 3.813, 21.55], [6.63, 1.41, 23.561], [6.63, 9.101, 23.506], [4.88, 7.808, 23.134], [3.302, 5.04, 19.842], [8.379, 1.091, 21.744], [3.129, -0.026, 22.036], [4.906, 4.658, 15.958], [1.379, 6.34, 21.743], [4.785, 0.586, 19.183], [10.128, 5.225, 22.036], [4.88, 2.559, 23.133], [5.268, 0.173, 17.339], [1.42, 4.781, 14.783], [8.103, 0.011, 17.778], [7.794, 6.606, 14.838], [0.387, 9.186, 17.376], [2.279, 6.446, 13.817], [0.902, 4.269, 18.875], [10.15, 0.682, 15.336], [10.002, 3.808, 15.302], [4.09, 8.445, 16.708], [6.519, -0.124, 19.95], [7.842, 5.604, 13.478], [3.1, 9.234, 17.914], [1.525, 2.233, 19.68]]}, "run_times": ["melt and quench of 2 cells with the learned potential PET-MAD, 64 runs (158 atoms): 2,080 to 5,128 s each on 4 vCPUs (AMD EPYC, Intel Xeon).", "r²SCAN relaxation, 128 runs (158 atoms): 125 to 677 s each on 16 vCPUs (AMD EPYC, Intel Xeon).", "HSE06 single point, 3 runs (158 atoms): 720 to 1,061 s each on 16 vCPUs (AMD EPYC)."]}